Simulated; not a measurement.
{"formula": "Rb2NaInO3", "space_group": "Cmme", "property": "Bader charges", "method": {"name": "r²SCAN, with Bader's analysis of the density", "program": "our DFT code", "known_error": "In our tests on over 100 crystals, our DFT code's and VASP's mean charges of an element differed by 0.01 e in the median, and by about 0.3 e at most, in perchlorates, where our DFT code's match a calculation with all the electrons."}, "notes": ["A Bader charge is not an oxidation state: in a salt it's usually smaller, and in an alloy it also counts how the atoms share the space.", "Our own script averages the atoms' charges, and gives any maximum of the density on a bond between two like atoms of a non-metal or metalloid to those atoms.", "The remaining notes are on the crystal's structure and ground state.", "The gap of an oxide of Zn, Cd, In or tetravalent Sn in r²SCAN is often half the real one."], "structure": {"cell": {"a": 6.645, "b": 11.575, "c": 7.056}, "sites": [["Rb", "4a", 0.25, 0, 0], ["Rb", "4g", 0, 0.25, 0.3381], ["Na", "4b", 0.25, 0, 0.5], ["In", "4g", 0, 0.25, 0.8213], ["O", "4e", 0.25, 0.25, 0], ["O", "8m", 0, 0.098, 0.6756]], "relaxed_in": "r²SCAN", "starting_structure": "a calculated one, made by putting other elements into a structure from the Materials Project or the Crystallography Open Database and relaxing it with the learned potential PET-OMat"}, "values": {"mean_charges_e": {"Rb": 0.81, "Na": 0.86, "In": 1.72, "O": -1.4}, "mean_basin_volumes_Å3": {"Rb": 26.3, "Na": 9.4, "In": 15.0, "O": 19.5}}, "ground_state": {"method": "r²SCAN", "program": "our DFT code", "energy_above_hull_meV_per_atom": 26, "magnetic_order": "none"}, "run_times": {"this_property": ["Our DFT code, r²SCAN single point with Bader charges (14 atoms, 144 k-points): 27 s on 4 vCPUs (Intel Xeon)."]}}